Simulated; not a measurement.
{"formula": "La11Mn3C18", "space_group": "R-3", "property": "surface energy and band edges", "of": {"face": "(0 1 -1 2)", "termination": "La (out of La4C3), with LaC (out of La2C3) at 1.22 Å, LaC at 1.78 Å, C at 1.92 Å, LaC2 (out of La2C3) at 2.26 Å, C at 2.55 Å, 2 Mn at 2.87 Å, C at 3.16 Å, La3C3 (out of La4C3) at 3.49 Å and C at 3.78 Å beneath it as cut"}, "method": {"name": "r²SCAN on a slab", "program": "dft"}, "notes": ["The cut isn't flat, but goes round some atoms.", "The slab is bare and stoichiometric. A learned potential (PET-OMat) chose its cut and starting positions, from which r²SCAN relaxed it.", "The remaining notes are on the crystal's structure and ground state.", "In an intermetallic compound, boride, carbide or silicide of a transition metal, the gap in r²SCAN can be too wide as well as too narrow."], "caution": "Some of these results are doubtful; see the notes after them.", "values": {"surface_energy_J_per_m2": null, "ionisation_energy_eV": null, "electron_affinity_eV": null}, "structure": {"cell": {"a": 15.227, "c": 15.966}, "sites": [["La", "6c", 0, 0, 0.1348], ["La", "6c", 0, 0, 0.3615], ["La", "18f", 0.0843, 0.2417, 0.419], ["La", "18f", 0.0889, 0.5151, 0.7474], ["La", "18f", 0.0899, 0.2421, 0.7512], ["Mn", "18f", 0.0039, 0.3285, 0.2498], ["C", "18f", 0.0434, 0.2477, 0.5849], ["C", "18f", 0.0471, 0.2387, 0.2492], ["C", "18f", 0.0486, 0.2532, 0.9164], ["C", "18f", 0.0661, 0.1611, 0.2489], ["C", "18f", 0.0823, 0.1873, 0.9163], ["C", "18f", 0.0841, 0.1877, 0.5849]], "relaxed_in": "r²SCAN", "starting_structure": "a measured one from the Crystallography Open Database", "slab": {"atoms": 128, "thickness_A": 13.7, "surface_cell": {"a": 10.28, "b": 15.23, "gamma": 90.0}}}, "ground_state": {"method": "r²SCAN", "program": "dft", "energy_above_hull_meV_per_atom": 0, "magnetic_order": "none"}, "notes_on_the_results": {"notes": ["More than 3.5 Å below the face, neighbouring atoms move 0.5 Å against each other as the slab relaxes, so it may no longer be a piece of this crystal. So its figures are unreliable, and none is given as a value.", "The cut breaks 24.3 La–C (2.61 to 2.96 Å) bonds per nm², besides 7.7 La–La (3.36 to 3.81 Å), 5.1 La–Mn (3.26 to 3.53 Å) and 1.3 La–C (3.20 Å) contacts, for the two new faces together."], "on_the_method": {"known_error": "None applies, since it gives no value."}}, "run_times": {"this_property": ["The learned potential PET-OMat, first guess at the structure, which DFT may not use (64 atoms): 9 s on 4 vCPUs (AMD EPYC).", "The learned potential PET-OMat, screening and relaxations of candidate slabs, 4 runs: from 4.6 min (at most 128 atoms, 1 face) to 26 min (at most 200 atoms, 7 faces) on 16 vCPUs, summing to 51 min.", "r²SCAN relaxation in a fixed cell, 12 runs (cell with vacuum): from 2.6 min (128 atoms, 4 k-points, 8 steps) to 18 min (192 atoms, 12 k-points, 6 steps) on 16 vCPUs (Intel Xeon), summing to 88 min.", "r²SCAN single point, 16 runs: from 65 s (64 atoms, 30 k-points) to 15 min (192 atoms, 24 k-points, cell with vacuum) on 16 vCPUs (Intel Xeon), summing to 72 min.", "HSE06 single point with band energies (64 atoms, 2×2×2 k-mesh, bands at 2 k-points): 56 s on 32 vCPUs (AMD EPYC).", "r²SCAN single point with band energies, 4 runs: from 39 s (64 atoms, 3×3×3 k-mesh, bands at 1 k-point) to 24 min (192 atoms, 24 k-points, bands at 14 k-points, cell with vacuum) on 16 vCPUs (Intel Xeon), summing to 47 min.", "HSE06 single point, 4 runs (128 atoms, 4 k-points, cell with vacuum): 8.3 to 19 min each on 16 vCPUs (Intel Xeon), summing to 53 min.", "Together these used 83 vCPU-hours.", "These runs were for 5 cuts of its faces together."]}}